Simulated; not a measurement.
{"property": "capture of carriers at a defect's level", "host": "4H-SiC", "formula": "SiC", "space_group": "P6_3mc", "defect": "a vacancy of C next to an interstitial H", "symbol": "v_C–H_i", "level": "(+2/+1)", "lies_on": "the quasi-cubic site of C", "method": "Every value is calculated by DFT, and not measured, in our plane-wave PAW DFT code. Each is under its method's name: the screened hybrid HSE06; DD-r²SCAN, which is r²SCAN with a share of 1/ε∞ = 0.151 of unscreened exact exchange; the middle-range hybrid HISS; or plain r²SCAN, whose gap is too narrow. The cell has 160 sites, on r²SCAN's lattice, with a shifted 2×2×2 k-mesh and smooth cutoffs centred on 480 eV (HSE06 and HISS) and 510 eV (DD-r²SCAN and r²SCAN). Each charge's start came from a search of many sites, shapes and spins in r²SCAN and HSE06, on an earlier build. HSE06 relaxed those starts. To find two states that a downhill path joins, one charge's structure is then given the other charge and relaxed. Each method relaxed both states at those spins, and followed each along the line through the minima, with closed shells kept unpolarised. Lower electronic states were searched for at both minima's structures, and not at the other points. The points take a looser SCF tolerance than the default, which moved a test's energy by under 0.2 meV. Where the carrier leaves its orbital on the defect, the difference of the two curves is extended as a straight line. Levels have Kumagai and Oba's correction (Phys. Rev. B 89, 195205), and count from that method's own band edges. The ions beyond the cell are added, as a second vibration that a point charge displaces, to the relaxation energies, Huang–Rhys factors, light, barriers and cross-sections. Cross-sections follow Alkauskas, Yan and Van de Walle (Phys. Rev. B 90, 075202), on each method's anharmonic curves. All take HSE06's electron–phonon coupling with the bands within 26 meV of the edge, uncorrected for the cell's charge, and a point charge's Sommerfeld factor at HSE06's harmonic mean mass. That analysis is by our own code. There is no spin–orbit coupling, dispersion term, vibrational entropy or narrowing of the gap by vibrations.", "lab_check": {"result": "This kind missed most of the marks that were set before it was compared with measurements. Only its levels passed. The figures are HSE06's, mostly for Si, Ge and GaN, and no gate oxide or silicon nitride was checked.", "levels": "Passed in HSE06 and DD-r²SCAN, and missed in the other two. 55 of 57 were found, and missed by 0.13 eV on average (10% of the gap), and by up to 0.67. DD-r²SCAN's missed by 0.13, HISS's by 0.18 and r²SCAN's by 0.28. Differences within a host missed by 0.14 eV, which is 90% of their mean size, though those over 0.2 eV had the right sign in 93% of pairs. The only three in oxides (Ga₂O₃ and ZnO) were all about 0.4 eV too shallow (34 to 71% of their depth). HSE06's gaps of GaN and AlN are 8% too narrow, and the other hybrids' 5 to 16% too wide. Oxides' gaps may be further off.", "relaxation_energies": "Missed. 20 were too large by 0.17 eV on average (53% of the measured mean), as an offset and not a factor, and the other hybrids' were larger still. In GaN about 0.07 eV of that comes from how the measured ones are defined. Changes within a host were good to 28%, and those over 0.1 eV had the right sign in 96% of pairs. Ten phonon energies were 37% too low, largely as they leave out the ions beyond the cell.", "light": "Missed. All 16 energies were too low, by 0.45 eV on average (17%; DD-r²SCAN's missed by 12% and HISS's by 11%) and by up to 1.3 in ZnO, though changes over 0.2 eV within a host all had the right sign. Ten widths in GaN were within 11% on average, but their order was unreliable.", "cross_sections": "Missed badly. 30 of 44 got a value. The 16 that release under three times their relaxation energy were off by a median factor of 10, and by up to 10⁵. The other 14 were off by a median factor of about 6,000, and by up to 10¹⁰ or more, nearly all too low, as were all 7 at attractive centres.", "barriers": "Missed. The cross-sections' own had a value for only 11, which missed by 0.02 eV on average, or as much as their size. Of the 16 classical barriers on the curves, 8 were under 0.1 eV, and the rest were 0.12 to 2.3 eV. So a high barrier or a small cross-section here doesn't show that the real capture is slow."}, "known_error": "A random sample, of 69 levels of 25 defects, was repeated in HSE06 in a cell about twice as large, at one k-point. In gaps over 2 eV the levels moved by 0.3% of the gap on average, the relaxation energies by 1.5% of their mean and the barriers by 5% of theirs. In narrower gaps those were 1.3%, 7% and 27%, the last mostly in a few cases. Cross-sections typically moved under twofold, but at worst by over 10⁵ (in Ge). By the later, fuller set of those repeats, about one in nine distances between the minima, and one in seven Huang–Rhys factors, moved by 10% or more. Searching 26 crossings in all coordinates changed their barriers by about 20% of their mean, and lowered 5 by over 0.1 eV. In a small cell, VASP's HSE06 repeated 172 sums of the two relaxation energies to 0.3% of their mean in the wider gaps, and to 0.5% in the narrower. In one more it ended in another electronic state, and was 55% higher. A barrier that rests on an extended curve is rough. Searching 61 defects again, with three times the random moves, found a lower state at 7 of their 183 stable charges (4%).", "definitions": "Q is the mass-weighted distance along the straight line from the higher charge's minimum (x = 0) to the lower's (x = 1). A charge's relaxation energy is its energy at the other's structure above its own minimum. Its phonon energy is from the cell's curvature along Q about that minimum, and its Huang–Rhys factor counts the phonons in its relaxation. A barrier on the curves is the least classical energy at which the two states meet, with the carrier at its band's edge. Tunnelling or a crossing off the line can make a real activation energy far lower, and a repulsive centre's field adds to it. Marcus's is (released − λ)²/4λ, for the mean relaxation energy λ, where the two are within twofold. A capture is inverted if it releases more than the final charge's relaxation energy. Light's energies are vertical ones, between the level and that band's edge. They're given where they lie in the gap and both charges keep the carrier on the defect, and don't show that it glows. A width is at half height, for a Gaussian. It takes one vibration along the line for all those in the cell, and so is narrower than they would give wherever soft and stiff ones both take part. A cross-section is for direct capture by many phonons alone, into one final structure, and is the coefficient over √(3kT/m), with the density-of-states mass. It leaves out capture through excited or hydrogen-like states, other vibrations, Auger capture and light, so a real one can be far larger. The carrier is taken to be in its band, though many oxides trap holes by themselves. A host's atom between the sites, with an empty site beside it, has sometimes just swung aside by about 1 Å, with its bonds whole. A small v is a vacancy.", "notes_with_values_in_HSE06_unless_they_name_another_method": ["Some of these results are doubtful; see the notes after them."], "band_gap_eV": {"HSE06": 3.14, "DD-r²SCAN": 3.5, "HISS": 3.68, "r²SCAN": 2.61}, "level_above_valence_band_eV": {"HSE06": 0.67, "DD-r²SCAN": 0.87, "HISS": 1.05, "r²SCAN": 0.35}, "distance_between_the_minima_u½Å": {"HSE06": 2.0, "DD-r²SCAN": 1.95, "HISS": 2.9, "r²SCAN": 1.89}, "longest_move_of_an_atom_Å": {"HSE06": 0.31, "DD-r²SCAN": 0.29, "HISS": 0.8, "r²SCAN": 0.3}, "part_of_each_relaxation_energy_from_ions_beyond_the_cell_eV": 0.09, "states": [{"charge": 2, "net_spin_μB": 1, "structure_in_HSE06": "One H lies between the sites, with 2 Si at 1.69 to 1.80 Å. A 4-fold site of C is empty, 0.71 Å from the H.", "relaxation_energy_eV": {"HSE06": 0.82, "DD-r²SCAN": 0.86, "HISS": 0.99, "r²SCAN": 0.73}, "phonon_energy_meV": {"HSE06": 39, "DD-r²SCAN": 41, "HISS": 33, "r²SCAN": 40}, "Huang_Rhys_factor": {"HSE06": 20.0, "DD-r²SCAN": 19.0, "HISS": 28.0, "r²SCAN": 17.0}}, {"charge": 1, "net_spin_μB": 0, "structure_in_HSE06": "One H lies between the sites, with 2 Si at 1.61 to 1.70 Å. A 4-fold site of C is empty, 1.01 Å from the H.", "relaxation_energy_eV": {"HSE06": 0.82, "DD-r²SCAN": 0.84, "HISS": 0.8, "r²SCAN": 0.77}, "phonon_energy_meV": {"HSE06": 43, "DD-r²SCAN": 44, "HISS": 49, "r²SCAN": 44}, "Huang_Rhys_factor": {"HSE06": 18.0, "DD-r²SCAN": 18.0, "HISS": 15.0, "r²SCAN": 16.0}}], "electron_capture": {"reaction": "v_C–H_i(+2) + e⁻ → v_C–H_i(+1)", "centre": "attractive", "energy_released_eV": {"HSE06": 2.47, "DD-r²SCAN": 2.63, "HISS": 2.63, "r²SCAN": 2.25}, "barrier_rests_on_an_extended_curve_in": "HSE06, DD-r²SCAN and r²SCAN", "barrier_on_the_curves_eV": {"HSE06": "1.4 to 2.2, by where the extension begins", "DD-r²SCAN": "1.5 to 2.4, by where the extension begins", "HISS": "not found, as the level stops moving", "r²SCAN": "1.2 to 1.8, by where the extension begins"}, "Marcus's_barrier_eV": {"HSE06": 0.83, "DD-r²SCAN": 0.94, "HISS": 0.84, "r²SCAN": 0.75}, "emitted_light_eV": {"HSE06": 1.65, "DD-r²SCAN": 1.79, "HISS": 1.83, "r²SCAN": 1.48}, "its_width_at_0_K_eV": {"HSE06": 0.43, "DD-r²SCAN": 0.44, "HISS": 0.3, "r²SCAN": 0.43}, "absorbed_light_that_frees_the_carrier_eV": {"DD-r²SCAN": 3.49, "HISS": 3.63}, "no_cross_section": "The curves give none."}, "hole_capture": {"reaction": "v_C–H_i(+1) + h⁺ → v_C–H_i(+2)", "centre": "repulsive", "energy_released_eV": {"HSE06": 0.67, "DD-r²SCAN": 0.87, "HISS": 1.05, "r²SCAN": 0.35}, "barrier_rests_on_an_extended_curve_in": "HISS", "barrier_on_the_curves_eV": {"HSE06": 0.01, "DD-r²SCAN": 0.0, "HISS": 0.0, "r²SCAN": 0.06}, "Marcus's_barrier_eV": {"HSE06": 0.01, "DD-r²SCAN": 0.0, "HISS": 0.01, "r²SCAN": 0.05}, "emitted_light_eV": {"HISS": 0.06}, "absorbed_light_that_frees_the_carrier_eV": {"HSE06": 1.49, "DD-r²SCAN": 1.71, "HISS": 1.85, "r²SCAN": 1.13}, "direct_multiphonon_cross_section_at_300_K_cm²": {"HSE06": 2.7e-17, "DD-r²SCAN": 3.5e-17, "r²SCAN": 3.4e-18}, "its_range_among_the_hybrids_in_decades": 0.1, "in_HSE06": {"coupling_eV_per_u½Å": 0.032, "coupling_taken_at": "v_C–H_i(+2)", "Sommerfeld_factor_at_300_K": 0.0028, "coefficient_at_300_K_cm³_per_s": 2.5e-10, "cross_section_cm²": {"150 K": 5.2e-18, "450 K": 5.3e-17}, "its_activation_energy_near_300_K_eV": 0.05}}, "agreement_between_methods": {"the_level_lies": {"in the gap's lower half": "HSE06, DD-r²SCAN, HISS and r²SCAN"}, "the_electron's_capture_is": {"inverted": "HSE06, DD-r²SCAN, HISS and r²SCAN"}, "the_hole's_capture_is": {"not inverted": "HSE06 and r²SCAN", "inverted": "DD-r²SCAN and HISS"}, "range_of_λ_among_the_hybrids_as_percent_of_its_mean": 9}, "atoms_in_HSE06": {"orbital_that_takes_the_carrier": "By Löwdin's projections at x = 0.5 and one k-point, which can make like atoms differ, it has 26% on Si3 (mostly p) and 26% on Si4 (mostly p), and 7% on the half of the atoms that is furthest from the defect.", "bonds_and_near_distances_that_change_most_Å_from_+2_to_+1": ["Si3–Si4 3.308 → 2.836", "Si3–Si2 3.404 → 3.250", "Si2–Si4 3.411 → 3.258", "Si2–H1 1.804 → 1.699", "Si3–C1 1.862 → 1.955", "Si4–C2 1.860 → 1.953", "Si1–H1 1.687 → 1.614", "Si4–C4 1.835 → 1.872", "C3–Si3 1.836 → 1.871"], "shortest_distances_between_a_vacancy's_neighbours_Å": ["Si–Si 3.31 → 2.84 (3.08 in the perfect crystal)", "Si–Si 3.31 → 3.27 (3.08 in the perfect crystal)", "Si–Si 3.40 → 3.25 (3.08 in the perfect crystal)", "Si–Si 3.41 → 3.26 (3.08 in the perfect crystal)", "Si–Si 3.46 → 3.35 (3.08 in the perfect crystal)", "Si–Si 3.46 → 3.35 (3.08 in the perfect crystal)"], "columns": "atom | place at x = 0, in Å from the defect's middle | move to x = 1, in Å | moments at x = 0 and 1, in μB | Bader charges likewise", "nearest_atoms": ["H1 | -0.23 0.13 -0.23 | -0.22 0.12 -0.17 | 0.06 0.00 | -0.72 -0.78", "Si1 | 0.16 -0.09 -1.86 | -0.03 0.02 -0.01 | 0.05 0.00 | 2.77 2.79", "Si2 | -1.47 0.85 0.86 | 0.01 -0.01 -0.03 | 0.03 0.00 | 2.71 2.73", "Si3 | 0.28 -2.07 0.97 | 0.09 0.22 -0.02 | 0.22 0.00 | 2.41 2.10", "Si4 | 1.94 0.79 0.97 | -0.15 -0.19 -0.02 | 0.21 0.00 | 2.42 2.10", "C1 | -1.29 -2.75 0.23 | 0.04 0.06 0.01 | 0.01 0.00 | -2.82 -2.78", "C2 | 1.75 2.49 0.23 | -0.02 -0.07 0.01 | 0.01 0.00 | -2.82 -2.78", "C3 | 1.80 -2.81 0.23 | 0.01 0.00 0.01 | 0.03 0.00 | -2.85 -2.85", "C4 | 3.33 -0.15 0.24 | 0.01 -0.01 0.01 | 0.03 0.00 | -2.85 -2.85"]}, "curves_in_HSE06": {"columns": "x | Q in u½Å | the cell's energy in eV above its own minimum, of v_C–H_i(+2) | of v_C–H_i(+1). Brackets mark a point that the curve leaves out, as one charge's electrons are changing their state there or before it, and a dash one that wasn't obtained.", "points": ["-2.23 | -4.47 | 2.656 | –", "-1.57 | -3.14 | 1.368 | (3.083)", "-0.95 | -1.90 | 0.559 | 2.111", "-0.43 | -0.87 | 0.130 | 1.341", "0.00 | 0.00 | 0.000 | 0.730", "0.25 | 0.50 | 0.046 | 0.435", "0.50 | 1.00 | 0.187 | 0.203", "0.75 | 1.50 | 0.419 | 0.053", "1.00 | 2.00 | 0.733 | 0.000", "1.41 | 2.82 | (1.322) | 0.162", "1.77 | 3.56 | (1.841) | 0.628", "2.13 | 4.26 | – | 1.437", "2.46 | 4.93 | – | 2.655"]}, "host_crystal": {"primitive_cell_Å": ["3.0779 0.0000 0.0000", "-1.5390 2.6655 0.0000", "0.0000 0.0000 10.0772"], "supercell_matrix": [[0, 4, 0], [2, -1, -1], [-5, -2, 0]], "nearest_image_Å": 12.3, "means_over_directions_in_r²SCAN": {"optical_permittivity": 6.64, "static_permittivity": 10.0, "mean_longitudinal_optical_phonon_meV": 121}, "masses_of_one_band_and_valley_in_HSE06": {"electron": {"density_of_states": 0.35, "harmonic_mean": 0.34}, "hole": {"density_of_states": 1.6, "harmonic_mean": 0.68}}}, "notes_on_the_results": {"notes_with_values_in_HSE06_unless_they_name_another_method": ["This v_C–H_i(+2) lies 0.08 eV above the lowest that was found at that charge, which lies on the hexagonal site of C. The level between the two charges' lowest states, which needs a change of site, is at 0.75 eV from the valence band's edge.", "v_C–H_i(+2) is never the lowest charge (a negative U), by at least 0.07 eV: +3 and +1 are equal at 0.82 eV from the valence band's edge, though their lowest states and its own aren't all on one kind of site.", "In HISS an atom ended over 0.25 Å from its start, so the values are for another structure than HSE06's.", "In HISS the level stops moving along the line before it reaches the conduction band. An excited state, which an extended curve may follow, or other motions could still take it there, so this doesn't show that electrons are captured slowly.", "In HISS an atom moves by over 0.6 Å, so one straight vibration describes the change only roughly."]}, "run_times": ["HSE06 relaxation and search for lower electronic states in our DFT code, 4 runs (160 atoms): 25 to 32 s each on one H100.", "HSE06 in our DFT code: both charges' relaxations, the points of both curves, and the searches for lower electronic states (160 atoms): 236 s on one H100.", "HSE06 relaxation of the perfect supercell, and band edges in the primitive cell, in our DFT code (160 atoms): 14 s on one H200.", "HSE06 electron–phonon couplings with the band edges in our DFT code (160 atoms): 132 s on one H100.", "DD-r²SCAN in our DFT code: both charges' relaxations, the points of both curves, and the searches for lower electronic states (160 atoms): 301 s on one H100.", "DD-r²SCAN relaxation of the perfect supercell, and band edges in the primitive cell, in our DFT code (160 atoms): 15 s on one H200.", "HISS in our DFT code: both charges' relaxations, the points of both curves, and the searches for lower electronic states (160 atoms): 286 s on one H100.", "HISS relaxation of the perfect supercell, and band edges in the primitive cell, in our DFT code (160 atoms): 38 s on one H200.", "r²SCAN in our DFT code: both charges' relaxations, the points of both curves, and the searches for lower electronic states (160 atoms): 1,537 s on 32 vCPUs (AMD EPYC 9755).", "r²SCAN relaxation of the perfect supercell, and band edges in the primitive cell, in our DFT code (160 atoms): 17 s on 32 vCPUs (AMD EPYC)."]}